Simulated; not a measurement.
{"formula": "Ta6VAl", "space_group": "Pm-3", "property": "optical response and colour of a metal", "method": {"name": "r²SCAN", "program": "dft", "known_error": "In our tests on 21 metals, its reflectance near 633 nm missed the measured one by 4 percentage points in the median, but by 19 to 28 in copper, TiN and AuAl₂, and in an earlier test by 38 in VN."}, "notes": ["The spectrum is that of independent particles, without local fields or spin–orbit coupling. The free electrons' damping isn't calculated, but taken as 0.1 eV. The transitions between bands are smeared by 0.1 eV, and their lifetimes, which would smooth peaks and dips, are left out.", "A reflectance is a flat surface's at normal incidence, and the colour is that of its mirror reflection in daylight. They and ε are means over polarisations. The film is free-standing and has that mean ε, and the sunlight is AM1.5G. The sphere is far smaller than the wavelength, and a value for a range is a mean over photon energy.", "These are the figures of the magnetic order that is given, and can change much with that order. The plasma energy and colour can be far off if the moments are false.", "The lowest plasmon is taken as the first energy at which ε₁ rises through zero with an ε₂ under 2, or under 5 if that zero is sharp. The strongest peak of energy loss can lie far higher. Over 8 eV ε₁ often grazes zero, so the plasmon can be many eV wide, and another zero could have counted. Its energy hasn't been tested against measurement.", "The remaining notes are on the crystal's structure and ground state.", "r²SCAN can give a metal moments that are too large, or that the real one lacks, and can choose the wrong order."], "structure": {"cell": {"a": 5.17}, "sites": [["Ta", "6f", 0.247, 0, 0.5], ["V", "1a", 0, 0, 0], ["Al", "1b", 0.5, 0.5, 0.5]], "relaxed_in": "r²SCAN", "starting_structure": "a calculated one from the Alexandria database"}, "values": {"unscreened_plasma_energy_of_free_electrons_eV": 3.26, "lowest_plasmon_eV": 20.79, "interband_onset_eV": null, "reflectance_percent": {"450 nm": 58, "550 nm": 59, "633 nm": 62, "650 nm": 62}, "permittivity_at_633_nm": {"ε1": -4.8, "ε2": 28}, "interband_ε2": {"0.5 eV": 102, "0.75 eV": 71, "1 eV": 61, "1.25 eV": 48, "1.5 eV": 40, "2 eV": 27, "3 eV": 16, "5 eV": 11}, "plasmonic_quality_−ε1/ε2_at_633_nm": 0.17, "colour_CIELAB": {"L*": 82, "a*": 1, "b*": 2, "C*": 2}, "sunlight_absorbed_by_an_opaque_piece_percent": 35, "daylight_through_a_10_nm_film_percent": 17, "absorption_of_a_small_sphere_in_water_um2_per_um3": {"400 to 700 nm": 13, "700 to 1350 nm": 3.4}, "mean_interband_ε2_from_800_to_2500_nm": 60}, "ground_state": {"method": "r²SCAN", "program": "dft", "energy_above_hull_meV_per_atom": 57, "magnetic_order": "ferromagnetic"}, "notes_on_the_results": {"notes": ["With the transitions between bands, the lowest plasmon lies at 20.79 eV, where the mean ε₁ rises through zero and ε₂, with the free electrons' part, is 0.37.", "Up to 8 eV, the mean ε₂ of the transitions between bands has a local peak of 11 at 6.7 eV. It is already over 1 at 0.3 eV, the lowest energy that is looked at, so no onset is given. A clear window, in which it stays under 1 just above the plasmon, is looked for only where the plasmon lies under 5 eV.", "The absorption of a small sphere of it in water has no strong, clear peak between 0.5 and 5 eV, but rises to 45 μm² per μm³ by 5 eV. The sphere's plasmon needs ε₁ near −3.5 and a small ε₂."]}, "run_times": {"this_property": ["r²SCAN single point with independent-particle optics (8 atoms, 1,024 k-points, 125 bands, k·p interpolation between the k-points, spin-polarised): 2.1 min on 4 vCPUs (AMD EPYC)."]}}